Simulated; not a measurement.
{"formula": "MgZrTi", "space_group": "P4/nmm", "property": "optical response and colour of a metal", "method": {"name": "r²SCAN", "program": "dft", "known_error": "In our tests on 21 metals, its reflectance near 633 nm missed the measured one by 4 percentage points in the median, but by 19 to 28 in copper, TiN and AuAl₂, and in an earlier test by 38 in VN."}, "notes": ["The spectrum is that of independent particles, without local fields or spin–orbit coupling. The free electrons' damping isn't calculated, but taken as 0.1 eV. The transitions between bands are smeared by 0.1 eV, and their lifetimes, which would smooth peaks and dips, are left out.", "A reflectance is a flat surface's at normal incidence, and the colour is that of its mirror reflection in daylight. They and ε are means over polarisations. The film is free-standing and has that mean ε, and the sunlight is AM1.5G. The sphere is far smaller than the wavelength, and a value for a range is a mean over photon energy. The dip is the lowest clear local minimum from 390 to 750 nm, and its place is only rough.", "The lowest plasmon is taken as the first energy at which ε₁ rises through zero with an ε₂ under 2, or under 5 if that zero is sharp. The strongest peak of energy loss can lie far higher. Over 8 eV ε₁ often grazes zero, so the plasmon can be many eV wide, and another zero could have counted. Its energy hasn't been tested against measurement."], "structure": {"origin_choice": 2, "cell": {"a": 3.023, "c": 13.718}, "sites": [["Mg", "2c", 0.25, 0.25, 0.0894], ["Zr", "2c", 0.25, 0.25, 0.7254], ["Ti", "2c", 0.25, 0.25, 0.4299]], "relaxed_in": "r²SCAN", "starting_structure": "a calculated one from the Alexandria database"}, "values": {"unscreened_plasma_energy_of_free_electrons_eV": 3.16, "least_unscreened_plasma_energy_over_polarisations_eV": 1.85, "polarisation_of_plasmon_and_onset": "across c", "lowest_plasmon_eV": 14.56, "interband_onset_eV": null, "reflectance_percent": {"450 nm": 62, "550 nm": 64, "633 nm": 63, "650 nm": 64}, "permittivity_at_633_nm": {"ε1": -7.6, "ε2": 26}, "dip_in_reflectance": {"wavelength_nm": 480, "reflectance_percent": 60}, "interband_ε2": {"0.5 eV": 62, "0.75 eV": 44, "1 eV": 54, "1.25 eV": 51, "1.5 eV": 38, "2 eV": 25, "3 eV": 14, "5 eV": 4.2}, "plasmonic_quality_−ε1/ε2_at_633_nm": 0.29, "colour_CIELAB": {"L*": 83, "a*": 0, "b*": 1, "C*": 1}, "sunlight_absorbed_by_an_opaque_piece_percent": 35, "daylight_through_a_10_nm_film_percent": 17, "width_of_hyperbolic_range_eV": 0.0, "absorption_of_a_small_sphere_in_water_um2_per_um3": {"400 to 700 nm": 13, "700 to 1350 nm": 3.4}, "mean_interband_ε2_from_800_to_2500_nm": 49}, "ground_state": {"method": "r²SCAN", "program": "dft", "energy_above_hull_meV_per_atom": 31, "magnetic_order": "none"}, "notes_on_the_results": {"notes": ["The free electrons' plasma energy is 3.16 eV (3.6 across c and 1.9 along c). The plasmon is given for light polarised across c, where the crystal conducts best. That polarisation's ε₁ first rises through zero at 0.64 eV, but with an ε₂ of 45 that is too damped to count as a plasmon. The lowest zero that is sharp, or has little loss, is the plasmon at 14.56 eV.", "Up to 8 eV, the mean ε₂ of the transitions between bands has a local peak of 55 at 1.1 eV. For light polarised across c, the ε₂ of the transitions between bands is already over 1 at 0.3 eV, the lowest energy that is looked at, so no onset is given. A clear window, in which it stays under 1 just above the plasmon, is looked for only where the plasmon lies under 5 eV.", "At 633 nm, depending on the polarisation, it reflects 61% across c and 69% along c, a contrast of 8 points.", "The absorption of a small sphere of it in water has no strong, clear peak between 0.5 and 5 eV, but rises to 106 μm² per μm³ by 5 eV. The sphere's plasmon needs ε₁ near −3.5 and a small ε₂.", "From 1.49 eV to 1.68 eV, ε₁ is negative for one polarisation and positive for another, and that is the widest of several such stretches. But to count as hyperbolic it has to be larger in size than ε₂ in both, and no such range is 0.05 eV wide. Within that stretch it comes nearest at 1.60 eV, where ε is −14 + 32i across c and 6.0 + 36i along c."]}, "run_times": {"this_property": ["r²SCAN single point with independent-particle optics (6 atoms, 484 k-points, 242-point k-mesh for the optics, 92 bands, k·p interpolation between the k-points): 59 s on 4 vCPUs (AMD EPYC)."]}}